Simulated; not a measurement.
{"formula": "Ag4TeSe", "space_group": "C2/c", "property": "plasma frequency and Fermi velocity", "method": {"name": "r²SCAN", "program": "The DFT code and BoltzTraP2 26.3.1", "known_error": "In our tests on 28 metals, its plasma frequencies missed the measured ones by 13% in the median and were mostly too high, most of all in the magnets Fe and FeSn, at 1.7 and 2.6 times the measured."}, "notes": ["BoltzTraP2 interpolated the bands from 13208 irreducible k-points. The sums over the Fermi surface are at 300 K, without spin–orbit coupling. The plasma frequency is Drude's, unscreened. All electrons are taken to have one mean free path λ, which isn't calculated. Correlations that make electrons heavier are left out.", "The remaining notes are on the crystal's structure and ground state.", "r²SCAN puts Cu's and Ag's filled d levels too high, so such a compound's gap is typically 0.6 to 1.1 eV too narrow, and can close."], "caution": "Some of these results are doubtful; see the notes after them.", "structure": {"cell": {"a": 16.04, "b": 4.993, "c": 7.491, "beta": 117.15}, "sites": [["Ag", "8f", 0.0731, 0.2039, 0.6721], ["Ag", "8f", 0.1896, 0.274, 0.2836], ["Te", "4e", 0, 0.2913, 0.25], ["Se", "4c", 0.25, 0.25, 0]], "relaxed_in": "r²SCAN", "starting_structure": "a calculated one from the Alexandria database"}, "values": {"plasma_frequency_eV": 0.72, "rms_fermi_velocity_1e5_m_per_s": 3.86, "resistivity_times_mean_free_path_1e-16_ohm_m2": 397, "lowest_plasma_frequency_eV": 0.66, "highest_plasma_frequency_eV": 0.79, "resistivity_times_mean_free_path_along_best_axis_1e-16_ohm_m2": 331, "resistivity_times_mean_free_path_along_worst_axis_1e-16_ohm_m2": 508}, "ground_state": {"method": "r²SCAN", "program": "dft", "energy_above_hull_meV_per_atom": 49, "magnetic_order": "none"}, "notes_on_the_results": {"notes": ["The plasma frequency is 0.79 eV at 31° from [101], 0.72 along b and 0.66 at 13° from [10−1], with a root mean square of 0.72. On their own k-mesh, these sums have 0.030 states per eV and atom at the Fermi level.", "The resistivity times λ is 331 × 10⁻¹⁶ Ω m² at 13° from the normal to the ab plane, 388 along b and 508 at 13° from a, with a harmonic mean of 397.", "These figures aren't quite converged: between the two densest k-meshes that were used, the lowest, the middle and the highest plasma frequency differ by 0.01, 0.04 and 0.02 eV, and their root mean square by 4%.", "In this method it has few carriers, whose number rests on a slight overlap of the bands, so these figures are only rough.", "The remaining notes are on the crystal's structure and ground state.", "Another structure of this formula, one from Alexandria in space group Amm2, lies 19 meV per atom below the crystal."]}, "run_times": {"this_property": ["r²SCAN single point with band energies, 31 runs (12 atoms, 192 k-points): from 12 s (bands at 86 k-points) to 53 s (bands at 854 k-points) on 16 vCPUs, summing to 19 min.", "BoltzTraP2, band interpolation and Boltzmann transport, 4 runs (12 atoms, 3 bands): from 2 s (86 irreducible k-points) to 12 s (1,708 irreducible k-points) on 4 vCPUs (AMD EPYC), summing to 19 s.", "BoltzTraP2, band interpolation and Boltzmann transport, 2 runs (12 atoms, 3 bands): 60 s (4,469 irreducible k-points) and 8.1 min (13,208 irreducible k-points) on 32 vCPUs.", "Together these used 9.8 vCPU-hours."]}}